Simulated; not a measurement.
{"formula": "ZnAlAsSe", "space_group": "R3m", "property": "point defect", "of": {"defect": "interstitial H"}, "method": {"name": "HSE06 supercell at one k-point, with the atoms held where r²SCAN left them after a search in PBEsol, and corrected for its size", "program": "VASP 6.6.1, with our DFT code for the band gap and the permittivities, and pydefect 0.10.1 for the correction", "known_error": "Hydrogen's levels were 0.09 eV from measured ones on average in eight semiconductors."}, "notes": ["Charges from +1 to −1 were calculated, in a supercell of 48 atoms whose images lie 10.6 Å apart. There, at one mean-value k-point, away from Γ, VASP relaxed eleven defect structures with PBEsol, and then, with r²SCAN, the best at each charge that the defect held. A relaxation stops, often at its first step in the second functional, once it is predicted to gain under 4 meV more in the first or 8 meV in the second, and that gain is counted. One that runs out of steps may have up to 50 meV left. The size correction (after Kumagai and Oba) uses a static permittivity of 10.0.", "Only its likeliest places were calculated, so a lower one may have been missed. Only the nearest neighbours are listed, so longer bonds may be left out.", "The remaining notes are on the crystal's structure and ground state.", "The gap in r²SCAN is typically 20 to 30% too narrow, by our tests."], "caution": "Some of these results are doubtful; see the notes after them.", "values": {"host_band_gap_eV": 2.42, "stable_charges": [1, -1], "transition_levels": [{"charges": "+1/-1", "above_valence_band_eV": 1.45, "below_conduction_band_eV": 0.96}]}, "structure": {"cell": {"a": 4.011, "c": 19.629}, "sites": [["Zn", "3a", 0, 0, 0], ["Al", "3a", 0, 0, 0.496], ["As", "3a", 0, 0, 0.1234], ["Se", "3a", 0, 0, 0.6205]], "relaxed_in": "r²SCAN", "starting_structure": "a calculated one, made by putting other elements into a structure from the Materials Project or the Crystallography Open Database and relaxing it with the learned potential PET-OMat"}, "ground_state": {"method": "r²SCAN", "program": "our DFT code", "energy_above_hull_meV_per_atom": 1, "magnetic_order": "none"}, "notes_on_the_results": {"notes": ["VASP then ran HSE06 on four of the defect's structures and on the perfect cell, with the atoms held. Those are the states that were stable in r²SCAN or might become so, and the hybrid hasn't tested any other charge. The valence-band top is the perfect cell's highest level, moved by r²SCAN's step from its k-point to the true top, and the gap of 2.4 eV is HSE06's by our DFT code.", "As the Fermi level rises through the gap, the defect's charge goes from +1 to −1. (+1/−1) lies 1.45 eV above the valence-band top and 0.96 eV below the conduction-band bottom. It takes more than one electron at once (negative U), and there the charge 0 lies 0.67 eV higher.", "Counting from the valence-band top, the study from r²SCAN's energies, in the same gap, has (+1/−1) at 1.38 eV.", "At a charge of +1, it has 1 As at 1.54 Å. At a charge of −1, it has 2 Al at 1.81 to 1.86 Å.", "HSE06 often makes so wide a gap too narrow, by a few tenths of an eV or, in the widest, by over 2 eV, so levels may lie further from one edge or both than is given, and one just inside the true gap may be missed."]}, "run_times": {"this_property": ["Our DFT code, r²SCAN single point (4 atoms, 108 k-points): 3 s on 4 vCPUs (AMD EPYC 9R45).", "Our DFT code, HSE06 single point (4 atoms, 108 k-points): 9 s on 16 vCPUs (AMD EPYC).", "Our DFT code, r²SCAN single point with band energies (4 atoms, 196 k-points, bands at 4 k-points): 8 s on 4 vCPUs (AMD EPYC).", "Our DFT code, r²SCAN DFPT Γ-point phonons, permittivity and Born charges with their ground state (4 atoms, 196 k-points, further k-points of its own for the field's response): 57 s on 4 vCPUs (Intel Xeon 6975P-C).", "pydefect, finite-size charge corrections, 18 runs: 2 to 3 s each on 4 vCPUs (AMD EPYC), summing to 45 s.", "Its runs, timed or not, include those on the perfect crystal, and the semilocal search for the defect's structures."]}}